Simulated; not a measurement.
{"formula": "Sr3Cu8Sn4", "space_group": "P6_3mc", "property": "plasma frequency and Fermi velocity", "method": {"name": "r²SCAN", "program": "The DFT code and BoltzTraP2 26.3.1", "known_error": "In our tests on 28 metals, its plasma frequencies missed the measured ones by 13% in the median and were mostly too high, most of all in the magnets Fe and FeSn, at 1.7 and 2.6 times the measured."}, "notes": ["BoltzTraP2 interpolated the bands from 528 irreducible k-points. The sums over the Fermi surface are at 300 K, without spin–orbit coupling. The plasma frequency is Drude's, unscreened. All electrons are taken to have one mean free path λ, which isn't calculated. Correlations that make electrons heavier are left out."], "values": {"plasma_frequency_eV": 2.06, "rms_fermi_velocity_1e5_m_per_s": 3.02, "resistivity_times_mean_free_path_1e-16_ohm_m2": 38.9, "lowest_plasma_frequency_eV": 1.89, "highest_plasma_frequency_eV": 2.13, "resistivity_times_mean_free_path_along_best_axis_1e-16_ohm_m2": 37.5, "resistivity_times_mean_free_path_along_worst_axis_1e-16_ohm_m2": 42.2}, "structure": {"cell": {"a": 9.299, "c": 7.86}, "sites": [["Sr", "6c", 0.4751, 0.5249, 0], ["Cu", "2a", 0, 0, 0.2273], ["Cu", "2b", "1/3", "2/3", 0.3346], ["Cu", "6c", 0.0968, 0.9032, 0.98], ["Cu", "6c", 0.1593, 0.8407, 0.6748], ["Sn", "2b", "1/3", "2/3", 0.6802], ["Sn", "6c", 0.165, 0.835, 0.2959]], "relaxed_in": "r²SCAN", "starting_structure": "a calculated one from the Materials Project"}, "ground_state": {"method": "r²SCAN", "program": "dft", "energy_above_hull_meV_per_atom": 54, "magnetic_order": "none"}, "notes_on_the_results": {"notes": ["The plasma frequency is 2.13 eV in the ab plane and 1.89 along c, with a root mean square of 2.06. On their own k-mesh, these sums have 0.35 states per eV and atom at the Fermi level.", "The resistivity times λ is 37.5 × 10⁻¹⁶ Ω m² in the ab plane and 42.2 along c, with a harmonic mean of 38.9."]}, "run_times": {"this_property": ["r²SCAN single point with band energies, 10 runs (30 atoms, 5×5×5 k-mesh): from 41 s (bands at 20 k-points) to 4.7 min (bands at 320 k-points) on 16 vCPUs (AMD EPYC), summing to 29 min.", "BoltzTraP2, band interpolation and Boltzmann transport, 5 runs (30 atoms, 8 bands): from 3 s (20 irreducible k-points) to 5 s (528 irreducible k-points) on 4 vCPUs (Intel Xeon), summing to 17 s.", "Together these used 7.8 vCPU-hours."]}}